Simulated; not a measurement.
{"material": "amorphous Mo₄₀Al₂₃Y₂₀Zr₁₇", "nominal_atomic_percent": {"Al": 23.0, "Mo": 40.0, "Y": 20.0, "Zr": 17.0}, "how_its_cells_were_made": "The learned potential PET-MAD-S 1.6 cooled 6 melts of about 100 atoms (starting temperature 2300 to 2700 K) at 26 to 30 K/ps, with its pressure corrected to DFT's, to 45% of their starting temperature, and then to 300 K in a few ps. VASP, in r²SCAN at one k-point, without spin, then relaxed each glass's atoms and volume at 0 K. So fast a quench leaves more disorder than a real glass has, and the composition may really crystallise or unmix.", "cell": "Number 1 of 6. One cell's values scatter about the glass's.", "atoms_in_the_cell": {"Al": 22, "Mo": 39, "Y": 20, "Zr": 17}, "structure": {"method": "A learned potential's quench, relaxed in r²SCAN by VASP.", "cubic_cell_side_angstrom": 12.567, "positions_angstrom": {"Al": [[0.69, 11.88, 4.3], [2.41, 6.81, 6.18], [2.41, 12.24, 11.44], [8.7, 5.1, 5.69], [5.48, 2.78, 12.41], [5.88, 0.6, 8.42], [6.11, 5.44, 6.26], [10.56, 1.41, 6.55], [5.24, 6.9, 9.91], [2.56, 2.05, 3.83], [9.55, 11.2, 6.68], [11.41, 3.89, 6.04], [4.9, 9.41, 4.3], [3.36, 0.09, 7.85], [8.83, 8.31, 6.58], [11.01, 4.95, 9.85], [5.17, 9.76, 12.38], [6.26, 11.96, 3.86], [2.83, 2.13, 12.49], [3.92, 2.79, 7.92], [9.97, 8.08, 0.59], [7.95, 6.41, 1.49]], "Mo": [[8.88, 11.06, 3.94], [0.65, 3.94, 11.28], [12.48, 6.43, 5.11], [7.39, 11.21, 11.77], [12.13, 7.44, 2.4], [4.95, 1.58, 5.46], [3.19, 7.97, 11.4], [12.16, 1.96, 4.17], [0.11, 8.54, 0.02], [6.45, 5.48, 12.03], [10.74, 12.4, 4.48], [3.68, 4.14, 5.47], [2.49, 9.97, 0.22], [0.31, 7.89, 7.61], [9.54, 3.58, 7.91], [10.68, 9.16, 8.38], [2.61, 7.41, 8.91], [4.32, 1.27, 10.38], [7.28, 0.06, 6.25], [5.3, 11.19, 6.57], [10.27, 10.09, 11.32], [6.89, 0.86, 10.97], [4.1, 5.48, 7.77], [0.27, 1.26, 12.01], [1.91, 2.02, 9.79], [10.97, 3.08, 11.92], [1.1, 4.06, 4.6], [4.41, 6.45, 4.47], [10.88, 11.52, 9.35], [8.9, 5.6, 11.6], [4.74, 12.4, 12.55], [1.0, 12.32, 9.33], [10.77, 7.67, 10.48], [1.86, 6.13, 3.62], [0.65, 6.59, 10.53], [12.53, 11.38, 12.0], [8.92, 3.26, 10.35], [4.36, 10.93, 2.0], [7.31, 10.04, 5.48]], "Y": [[11.12, 10.54, 1.94], [8.05, 6.23, 8.71], [7.51, 8.28, 11.34], [8.29, 3.23, 0.75], [4.23, 10.47, 9.78], [8.53, 1.84, 4.27], [7.36, 9.61, 1.97], [6.55, 4.3, 3.5], [10.62, 4.56, 3.17], [3.4, 4.78, 10.89], [1.15, 4.68, 8.01], [1.97, 9.13, 3.13], [11.56, 9.31, 5.18], [2.39, 9.92, 6.81], [1.35, 1.71, 6.51], [5.29, 8.19, 7.14], [7.69, 10.44, 8.8], [6.19, 3.71, 9.66], [4.82, 7.42, 1.53], [3.77, 4.35, 2.06]], "Zr": [[7.77, 0.13, 1.41], [0.76, 9.55, 9.94], [11.06, 1.27, 1.87], [6.99, 7.32, 4.44], [1.68, 6.44, 0.7], [12.31, 11.61, 7.09], [0.78, 3.32, 1.67], [8.71, 0.92, 8.67], [3.46, 12.02, 4.57], [11.38, 5.7, 0.15], [4.91, 1.35, 2.37], [6.85, 2.88, 6.81], [9.89, 0.42, 11.59], [11.68, 2.09, 9.17], [1.91, 12.56, 1.72], [10.81, 6.42, 7.3], [9.65, 7.67, 3.56]]}}, "density": {"method": "The volume that VASP's r²SCAN gave after the learned potential's quench.", "known_error": "Against 31 measured amorphous metals it was 3% high on average, and its root-mean-square error in a change was 9%.", "g_per_cm3": 6.41}, "resistivity": {"method": "Calculated by the Kubo–Greenwood formula, in r²SCAN without spin, by our plane-wave PAW DFT code, at 500 eV on a shifted 3×3×3 mesh. The formula's delta function is broadened to a half-width of 0.1 eV at 1/e of its height. The conductivity is averaged over the axes. The structure is VASP's relaxed one, with no thermal motion, so the temperature enters only by the Fermi function. Spin–orbit coupling, localisation beyond the cell, and a real sample's impurities, voids and surfaces are left out.", "known_error": "It narrowly missed our bar on 93 measured amorphous metals with under 40% of Mn, Fe and Co. It was about 10% low on average, and the root-mean-square error of the logarithm was 26% (32% among films), against 53% for one constant. By a split made afterwards, the 71 that are based on transition metals give 21% against 28%, with 83% of clearly different pairs in the right order, where our bar is 85%. All ten that measure over 300 µΩ cm came out at 0.4 to 0.7 of that. Only one of the 93 held nitrogen, and none was a boride or phosphide of an early transition metal.", "cautions": ["Some of these results are doubtful; see the notes after them."], "at_300_k_microohm_cm": 187.0, "at_other_broadenings_microohm_cm": {"0.05 eV": 200.0, "0.2 eV": 178.0, "0.4 eV": 173.0}, "notes_on_the_results": {"cautions": ["In this cell, the program found no broadening at which the conductivity is level at 300 K.", "Among the checked alloys that were calculated at 100 to 200 µΩ cm, one constant did as well as this method (22%), so a small difference from another such alloy may not be real."]}}, "density_of_states": {"method": "Our sums over the same levels, in r²SCAN without spin, by our plane-wave PAW DFT code, each broadened by exp(−x²/s²) with s = 0.15 eV, and counting both spins.", "known_error": "It wasn't checked against measurements. A measured Sommerfeld coefficient is larger than the bare one, by the electrons' coupling to vibrations and spins.", "at_the_fermi_level_per_ev_and_atom": 0.81}, "run_times": ["r²SCAN ground state and Kubo–Greenwood sums in our DFT code (98 atoms): 264 s on 16 vCPUs (AMD EPYC)."]}